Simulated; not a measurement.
{"formula": "Li2PtF6", "space_group": "P4_2/mnm", "property": "lattice thermal conductivity", "of": {"temperature_K": 300}, "method": {"name": "the phonons' Boltzmann equation with three-phonon, four-phonon and isotope scattering, and wave-like tunnelling between branches, on forces from r²SCAN", "program": "The DFT code, phono3py 4.13 and FourPhonon 1.3, with our own scripts for the force constants", "known_error": "In our test of r²SCAN near 300 K on 7 crystals with such strongly damped phonons, it was typically a factor of 1.4 from the measured value, and mostly too low."}, "notes": ["The conductivity is a mean over directions, for the perfect lattice as it is at 0 K, whether or not that survives to this temperature.", "The force constants were fitted to the forces in 66 randomly displaced supercells, with Born charges found by perturbation theory with r²SCAN.", "The strongest bonds set the cubic forces' share, which says little of a loosely held atom.", "The carriers' medians are weighted by the heat that each mode carries, and that of the free path needn't be the product of the other two. These medians follow whichever modes still carry the heat, so more scattering can raise them.", "Branches are counted from the lowest at each wavevector.", "The phonons' mesh has 405 wavevectors, and a listed mode's share of the heat is that of all its equivalent wavevectors together. The modes nearest Γ also stand for the longer waves that the mesh misses, so their shares, and those of the lowest frequencies, depend on the mesh.", "Tunnelling between branches is in the conductivity, and is left out of the shares of the heat and of the medians.", "An element's sites are numbered in the order in which the structure lists them.", "Wavevectors q are in the reciprocal axes of the conventional cell.", "The values leave out spin–orbit coupling.", "The remaining notes are on the crystal's structure and ground state.", "In our tests on compounds of Rh, Ir, Pd, Pt or Au with oxygen or a halogen, the gap in r²SCAN was typically 30 to 50% narrower than HSE06's, which may itself be too wide.", "With spin–orbit coupling a gap in r²SCAN is usually too narrow, so it needn't be nearer the real one than the gap without."], "caution": "Some of these results are doubtful; see the notes after them.", "structure": {"cell": {"a": 4.625, "c": 9.115}, "sites": [["Li", "4e", 0, 0, 0.3366], ["Pt", "2a", 0, 0, 0], ["F", "4f", 0.2973, 0.2973, 0], ["F", "8j", 0.3063, 0.3063, 0.3379]], "relaxed_in": "r²SCAN", "starting_structure": "a measured one from the Crystallography Open Database"}, "values": {"conductivity_W_per_m_K": 3.2, "conductivity_by_axis_W_per_m_K": {"a": 3.3, "b": 3.3, "c": 3.0}, "isotopically_pure_conductivity_W_per_m_K": 3.2, "conductivity_in_100_nm_grains_W_per_m_K": 2.6, "conductivity_by_axis_within_one_100_nm_grain_W_per_m_K": {"a": 2.7, "b": 2.7, "c": 2.3}, "frequency_below_which_heat_is_carried_in_100_nm_grains_cm-1": {"50%": 64, "90%": 217}, "percent_of_heat_by_the_lowest_three_branches_in_100_nm_grains": 57, "lattice_thermal_diffusivity_mm2_per_s": 1.0, "isochoric_heat_capacity_MJ_per_m3_K": 3.08, "heat_carriers": {"median_free_path_nm": 15, "median_speed_km_per_s": 2.2, "median_lifetime_ps": 5.7, "percent_of_heat_capacity_that_carries_half_the_heat": 1.4}, "frequency_below_which_heat_is_carried_cm-1": {"50%": 56, "90%": 195}, "percent_of_heat_by_frequency_cm-1": {"0 to 25": 12, "25 to 50": 33, "50 to 75": 23, "75 to 100": 12, "100 to 125": 4, "125 to 150": 3, "150 to 175": 1, "175 to 200": 3, "200 to 225": 2, "225 to 250": 3, "over 250": 4}, "percent_of_heat_by_branch": {"1": 33, "2": 15, "3": 16, "4": 4, "5": 6, "6": 4, "7 to 54": 22}, "modes_that_carry_the_most_heat": [{"branch": 1, "at": "q = (1/9, 0, 0)", "equivalent_wavevectors": 4, "frequency_cm-1": 19, "speed_km_per_s": 2.4, "lifetime_ps": 48, "percent_of_heat": 3.8}, {"branch": 3, "at": "q = (1/9, 0, 0)", "equivalent_wavevectors": 4, "frequency_cm-1": 30, "speed_km_per_s": 3.6, "lifetime_ps": 19, "percent_of_heat": 3.6}, {"branch": 1, "at": "q = (1/9, 1/9, 0)", "equivalent_wavevectors": 4, "frequency_cm-1": 19, "speed_km_per_s": 1.9, "lifetime_ps": 79, "percent_of_heat": 3.2}, {"branch": 3, "at": "q = (1/9, 0, 1/5)", "equivalent_wavevectors": 8, "frequency_cm-1": 44, "speed_km_per_s": 3.9, "lifetime_ps": 8.8, "percent_of_heat": 3.0}, {"branch": 1, "at": "q = (1/9, 0, 1/5)", "equivalent_wavevectors": 8, "frequency_cm-1": 25, "speed_km_per_s": 2.3, "lifetime_ps": 24, "percent_of_heat": 2.9}, {"branch": 1, "at": "q = (1/9, 1/9, 1/5)", "equivalent_wavevectors": 8, "frequency_cm-1": 26, "speed_km_per_s": 2.2, "lifetime_ps": 29, "percent_of_heat": 2.9}, {"branch": 1, "at": "q = (2/9, 1/9, 1/5)", "equivalent_wavevectors": 16, "frequency_cm-1": 40, "speed_km_per_s": 2.4, "lifetime_ps": 11, "percent_of_heat": 2.2}, {"branch": 1, "at": "q = (0, 0, 1/5)", "equivalent_wavevectors": 2, "frequency_cm-1": 18, "speed_km_per_s": 2.4, "lifetime_ps": 55, "percent_of_heat": 2.0}], "heat_capacity_weighted_anharmonic_linewidth_percent_of_frequency": 4.7, "cubic_forces_at_classical_thermal_displacements_percent_of_harmonic": 18, "four_phonon_percent_of_heat_carrying_phonons_scattering": 13, "tunnelling_percent_of_conductivity": 10}, "ground_state": {"method": "r²SCAN", "program": "dft", "energy_above_hull_meV_per_atom": 0, "magnetic_order": "none"}, "notes_on_the_results": {"notes": ["The conductivity would be 16% higher without four-phonon scattering, and unchanged in the relaxation-time approximation.", "Our own correction for the longest sound waves, which phono3py's mesh samples poorly, gives 11% of the conductivity.", "The grains' walls are taken to scatter every phonon. The conductivity in grains includes 0.34 W/(m K) of tunnelling, which was calculated again with the walls' scattering added to the modes' widths. The values by axis within one grain include tunnelling.", "Tunnelling isn't calculated again for the mean values without four-phonon scattering and with one isotope of each element, but is held at 0.33 W/(m K).", "By the fitted force constants, the lowest optical mode at Γ is 46 cm⁻¹, moving the atoms mostly perpendicular to c, with 100% of its kinetic energy on F (60% on F2 and 40% on F1); and the lowest mode of the waves that double the cell, at Z, is 42 cm⁻¹, moving the atoms mostly perpendicular to c, with 61% of its kinetic energy on Pt and 35% on F (23% on F2 and 12% on F1). A mode can be low because its atoms are heavy, so these shares needn't show which atom is held most loosely.", "At 300 K its phonons are strongly damped. Heat then also shifts their frequencies, which is left out, and can change the value by a third or more.", "A separate calculation of its harmonic spectrum, by frozen waves, found no imaginary mode at its own wavevectors."]}, "run_times": {"this_property": ["Drawing of randomly displaced supercells: 2 s on 4 vCPUs (AMD EPYC).", "r²SCAN single point, 20 runs: from 14 s (54 atoms, 6 k-points) to 22 s (54 atoms, 2×2×2 k-mesh) on 4 vCPUs (AMD EPYC), summing to 6.0 min.", "r²SCAN single point, 50 runs: from 7 s (90 atoms, 3 k-points) to 15 s (90 atoms, 2×2×2 k-mesh) on 16 vCPUs (AMD EPYC), summing to 8.7 min.", "r²SCAN DFPT permittivity and Born charges with their ground state (18 atoms, 75 k-points, further k-points of its own for the field's response): 17 s on 16 vCPUs (AMD EPYC).", "phono3py and FourPhonon, phonon Boltzmann transport with three-phonon scattering and randomly sampled four-phonon processes, after a fit of force constants to given forces (18 atoms, 405 three-phonon q-points): 2.5 min on 16 vCPUs (AMD EPYC).", "Together these used 3.5 vCPU-hours."]}}